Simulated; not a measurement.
{"formula": "Ce2Rh3Si5", "space_group": "Ibam", "property": "orbital make-up of the electronic states", "method": {"name": "r²SCAN, with Löwdin's projections of the states", "program": "our DFT code", "known_error": "In our tests on 61 crystals, our DFT code and VASP agreed within 0.05 eV on a centre and 1 point on a share nine times in ten, but another choice of orbitals often changes a share by 10 to 60% of itself, and typically moves a centre by 0.1 eV, or by 0.3 for an early metal's d and 0.7 for a metal's p."}, "notes": ["Our DFT code projects the states on free atoms' orbitals, made orthogonal by Löwdin's method, and our own script averages over energy, so counts and shares are approximate.", "A shell's centre is the mean energy of the middle 80% of its filled states, over all its element's atoms, and its marks are the means around their 10% and 90% points. Its count includes its share of the bonds, so a formally empty shell has one too.", "Energies are from the Fermi level, and states are counted down to −12 eV, or −17 for Ce 5d and Si 3p. A shell may have gaps between its marks, so its centre is a mean and needn't be a level. Weight in a distant band can pull a mark far out, and the centre too.", "Densities of states are of both spins, and are converged to about 5%, except beside narrow peaks and in dips. Those at the Fermi level are averaged over about 0.1 eV, so beside a steep edge they take in its tail.", "The rest of the states lies in shells that aren't named, such as most elements' outer s, or in no orbital, as between the atoms. Most metals' empty p shells aren't projected on, so their neighbours' counts and shares take in part of that weight.", "The d shell of Ce is wide enough to take in part of the neighbours' states, so its weight in the filled states and at the Fermi level can be too high.", "These states are calculated without spin–orbit coupling, which would split Ce 4f.", "The remaining notes are on the crystal's structure and ground state.", "r²SCAN leaves the 4f electron of trivalent Ce at the Fermi level, which can make an insulator a metal. A partly filled 4f shell has several states in r²SCAN, and a calculation can end in one that is up to 0.1 eV per atom above the lowest.", "r²SCAN can give a metal moments that are too large, or that the real one lacks, and can choose the wrong order."], "structure": {"cell": {"a": 9.911, "b": 11.698, "c": 5.835}, "sites": [["Ce", "8j", 0.2314, 0.3689, 0], ["Rh", "4a", 0, 0, 0.25], ["Rh", "8j", 0.1115, 0.6382, 0], ["Si", "4b", 0.5, 0, 0.25], ["Si", "8g", 0, 0.2257, 0.25], ["Si", "8j", 0.1513, 0.1076, 0]], "relaxed_in": "r²SCAN", "starting_structure": "a calculated one from the Materials Project"}, "values": {"filled_shells": {"Ce 5d": {"electrons_per_atom": 2.5, "centre_eV": -2.93, "lower_mark_eV": -8.0, "upper_mark_eV": -0.5}, "Ce 4f": {"electrons_per_atom": 1.1, "centre_eV": -0.55, "lower_mark_eV": -2.7, "upper_mark_eV": -0.1}, "Rh 4d": {"electrons_per_atom": 8.3, "centre_eV": -3.29, "lower_mark_eV": -5.4, "upper_mark_eV": -1.4}, "Si 3p": {"electrons_per_atom": 2.6, "centre_eV": -3.69, "lower_mark_eV": -7.4, "upper_mark_eV": -0.8}}, "states_at_the_fermi_level_per_eV_per_atom": 0.63, "mean_states_per_eV_per_atom_in_ranges_from_the_fermi_level": {"−1.5 to 0 eV": 0.59, "−0.3 to 0 eV": 0.7, "0 to 0.3 eV": 0.68, "0 to 1.5 eV": 1.79}, "shares_at_the_fermi_level_percent": {"Ce 4f": 51, "Rh 4d": 17, "Si 3p": 16, "Ce 5d": 11, "the rest": 5}, "states_at_the_fermi_level_per_eV_per_atom_of_its_element": {"Ce 5d": 0.33, "Ce 4f": 1.62, "Rh 4d": 0.36, "Si 3p": 0.2}}, "ground_state": {"method": "r²SCAN", "program": "our DFT code", "energy_above_hull_meV_per_atom": 0, "magnetic_order": "antiferromagnetic"}, "notes_on_the_results": {"notes": ["Within 1.5 eV of the Fermi level the density of states, per eV and atom and averaged over about 0.1 eV, is highest (4.19) at +1.15 eV. It stays above half of that from +0.98 to +1.38 eV. Within 1.5 eV of the Fermi level it is lowest (0.45) at −1.35 eV."]}, "run_times": {"this_property": ["Our DFT code, r²SCAN single point with density of states, 2 runs (40 atoms, 462-point k-mesh for the density of states, spin-polarised): 8.3 min (72 k-points) and 27 min (270 k-points) on 32 vCPUs (AMD EPYC).", "Our DFT code, r²SCAN single point with density of states, with its SCF unconverged (40 atoms, 270 k-points, 462-point k-mesh for the density of states, spin-polarised): 29 min on 16 vCPUs (AMD EPYC).", "Together these used 27 vCPU-hours."]}}